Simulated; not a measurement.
{"formula": "Ni8Ir2Ge", "space_group": "C2/m", "property": "Mössbauer parameters", "of": {"nucleus": "193Ir"}, "method": {"name": "r²SCAN", "program": "dft", "known_error": "These runs use the DFT code's usual PAW data, as the ground state did."}, "notes": ["The hyperfine field rests on the calculated magnetic order, leaves out its orbital and dipolar parts, which can be as large, and isn't given as a value. It has hardly been tested at this nucleus, and may be several times off.", "Spin–orbit coupling is left out, which can move the gradients at and beside Ir. In our tests it moved some heavy elements' by next to nothing, and Bi's in Bi₂Se₃ by over half.", "The gradients are those of the magnetic state, whose order, uneven filling of the orbitals or slight distortion can give a site a gradient or an asymmetry that the structure's symmetry forbids.", "The remaining notes are on the crystal's structure and ground state.", "r²SCAN can give a metal moments that are too large, or that the real one lacks, and can choose the wrong order."], "values": {"sites": {"Ir": {"isomer_shift_mm_per_s": 0.82, "quadrupole_splitting_mm_per_s": 0.5, "Vzz_1e21_V_per_m2": 2.97, "asymmetry": 0.79, "Vzz_axis": "along b", "contact_hyperfine_field_T": null}}}, "structure": {"cell": {"a": 12.872, "b": 3.584, "c": 5.687, "beta": 105.86}, "sites": [["Ni", "4i", 0.0877, 0, 0.4497], ["Ni", "4i", 0.1808, 0, 0.9145], ["Ni", "4i", 0.3672, 0, 0.8221], ["Ni", "4i", 0.4548, 0, 0.2744], ["Ir", "4i", 0.2763, 0, 0.3603], ["Ge", "2a", 0, 0, 0]], "relaxed_in": "r²SCAN", "starting_structure": "a calculated one from the Alexandria database"}, "ground_state": {"method": "r²SCAN", "program": "dft", "energy_above_hull_meV_per_atom": 40, "magnetic_order": "ferromagnetic"}, "notes_on_the_results": {"notes": ["The parameters are for atoms at rest. Velocities are for the γ ray of 73 keV. The splitting has the sign of eQVzz, for the ground level's tabulated quadrupole moment Q of +751 mb (Stone, IAEA, INDC(NDS)-0833, 2021).", "At Ir the calculation gives a contact hyperfine field of −45.7 T, counted as positive along the crystal's net spin moment.", "By Löwdin's projections in the DFT code, Ir's d orbitals hold 8.02 electrons, and dxy + dx²−y² − (dxz + dyz)/2 − dz² is +0.03, with z along the axis of Vzz. These counts move charge from anions to cations, so they compare only between sites with like neighbours, and to about 0.03 electron. A positive imbalance makes Vzz more positive, but uneven p orbitals, which aren't counted, often outweigh it.", "The isomer shift is against Ir metal, from the density at the nucleus by a straight line that is fitted to the measured shifts of 7 sites. So few sites make the known error itself unsure, and five of them are complex ions, which we calculated in salts of our own choice."]}, "run_times": {"this_property": ["r²SCAN single point with electric field gradients (11 atoms, 1,617 k-points, spin-polarised): 4.4 min on 16 vCPUs (Intel Xeon).", "r²SCAN single point with electric field gradients on a coarser k-mesh as a check (11 atoms, 800 k-points, spin-polarised): 80 s on 16 vCPUs (Intel Xeon).", "r²SCAN single point (11 atoms, 864 k-points, spin-polarised): 2.0 min on 16 vCPUs (AMD EPYC).", "Together these used 2.1 vCPU-hours."]}}